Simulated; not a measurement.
{"formula": "Bi2Po2S", "space_group": "R-3m", "property": "relaxed structure and formation energy", "method": {"name": "r²SCAN+rVV10", "program": "dft", "known_error": "On layered crystals in our tests, it missed measured formation enthalpies by 0.08 eV per atom and volumes by 1.9% on average."}, "notes": ["A learned potential took the relaxation's first steps, and DFT finished it. No distortion of lower symmetry was looked for, except any that an order of spins or orbitals brings, so the crystal may be unstable against one.", "The hull is built from a list of measured and predicted phases of these elements, in the same method. Most of those were relaxed by a learned potential and then loosely by DFT, which in a few left the potential's cell as it was.", "Without spin–orbit coupling, which lowers free atoms of Tl, Pb, Bi and Po, the cohesive energy is too high.", "The density takes Po's mass number as 209.", "Nearly all the compounds of Po from which the hull is built are copies of like elements' compounds, so a missing competing phase is likelier than usual.", "Polonium has no stable isotope, so this crystal is radioactive.", "Without spin–orbit coupling, the gap in r²SCAN+rVV10 of a compound of Pb, Bi or Po can be far wider than the real one, as it is in PbTe and Bi₂Te₃.", "With spin–orbit coupling a gap in r²SCAN+rVV10 is usually too narrow, so it needn't be nearer the real one than the gap without."], "caution": "Some of these results are doubtful; see the notes after them.", "structure": {"cell": {"a": 4.32, "c": 30.636}, "sites": [["Bi", "6c", 0, 0, 0.3886], ["Po", "6c", 0, 0, 0.2174], ["S", "3a", 0, 0, 0]], "relaxed_in": "r²SCAN+rVV10", "before_relaxation": {"source": "a guess, made by putting other elements into another crystal's structure, with its cell estimated from like compounds, by learned potentials and a fit to DFT's volumes", "space_group": "R-3m", "cell": {"a": 4.351, "c": 31.953}, "sites": [["Bi", "6c", 0, 0, 0.3871], ["Po", "6c", 0, 0, 0.2215], ["S", "3a", 0, 0, 0]]}}, "values": {"formation_energy_eV_per_atom": -0.266, "energy_above_hull_meV_per_atom": 0, "cohesive_energy_eV_per_atom": 2.88, "band_gap_eV": 0.2, "gap_is_direct": true, "least_direct_gap_eV": 0.2, "density_g_per_cm3": 8.73, "volume_Å3_per_atom": 33.01, "magnetic_order": "none", "formation_energy_with_spin_orbit_eV_per_atom": -0.168, "band_gap_with_spin_orbit_eV": 0.0, "states_at_fermi_level_with_spin_orbit_per_eV_per_atom": null, "dimensions_of_bonding": 2, "is_polar": false, "nearest_neighbours_Å": {"Bi–S": 3.02, "Bi–Po": 3.11}, "neighbours": {"Bi": "3 S at 3.02 Å and 3 Po at 3.11 Å", "Po": "3 Bi at 3.11 Å", "S": "6 Bi at 3.02 Å [SBi₆ octahedron]"}, "shortest_distances_of_other_pairs_Å": {"Po–Po": 3.99}, "lowest_mixture_of_other_formulas": [{"formula": "Bi2Po3", "space_group": "R-3m", "share_of_atoms": 0.667, "formation_energy_eV_per_atom": -0.162, "structure_is_by_analogy": true}, {"formula": "Bi2S3", "space_group": "Pnma", "share_of_atoms": 0.333, "formation_energy_eV_per_atom": -0.454, "structure_is_from": "the Materials Project"}], "energy_above_that_mixture_meV_per_atom": -7}, "notes_on_the_results": {"notes": ["The values with spin–orbit coupling rest on a further run, with no atom moved. All the others leave it out. In our tests on four compounds of Pb, formation energies lay 0.12 eV per atom below measured enthalpies on average without the coupling, and 0.03 below with it. Its states at the Fermi level have no value with spin–orbit coupling, since the mesh of k-points doesn't resolve so few.", "With a gap as narrow as this crystal's, r²SCAN+rVV10 can put the wrong valley lowest, as it does in Ge.", "Through its 3 S, Bi shares edges with 3 Bi, and corners with 9 Bi (Bi–S–Bi 92 to 180°). That count leaves out Po.", "The strongest bonds, judged by their lengths, form layers, and the shortest contact between those is Po–Po at 3.99 Å.", "The formation energy is relative to rhombohedral Bi, simple cubic Po and orthorhombic S₈.", "Another structure of this formula, one built by analogy with a form of Bi₂Te₂S, in space group R3m, lies 68 meV per atom above the crystal.", "The relaxed crystal is itself among the listed phases, one built by analogy with a form of Bi₂Te₂S.", "No moments survive from a start with parallel spins.", "The band gap is direct, at Γ.", "With spin–orbit coupling it has no gap, as the valence and conduction bands overlap by at least 0.22 eV."]}, "run_times": {"relaxation_and_ground_state": ["The learned potential PET-MAD, first guess at the structure, which DFT may not use (5 atoms): 16 s on 4 vCPUs (AMD EPYC).", "r²SCAN+rVV10 single point, 4 runs (5 atoms): from 8 s (100 k-points, light settings) to 39 s (64 k-points, spin-polarised) on 4 vCPUs (Intel Xeon), summing to 85 s.", "r²SCAN+rVV10 relaxation (5 atoms, 121 k-points, 12 steps): 3.0 min on 4 vCPUs (Intel Xeon).", "r²SCAN+rVV10 relaxation (5 atoms, 338 k-points, 11 steps): 68 s on 16 vCPUs (Intel Xeon).", "r²SCAN+rVV10 single point with band energies, 3 runs (5 atoms, 147 k-points): from 14 s (bands at 3 k-points) to 28 s (bands at 88 k-points) on 4 vCPUs (Intel Xeon), summing to 57 s.", "r²SCAN+rVV10+SOC single point with band energies (5 atoms, 100 k-points, bands at 8 k-points): 53 s on 4 vCPUs (Intel Xeon).", "r²SCAN+rVV10+SOC single point with density of states (5 atoms, 121 k-points, 968-point k-mesh for the density of states): 51 s on 16 vCPUs (Intel Xeon).", "Together these used 58 vCPU-minutes."]}}